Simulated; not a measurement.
{"formula": "La4Pd2Au5", "space_group": "P2/m", "property": "electric field gradients and quadrupole couplings", "method": {"name": "r²SCAN", "program": "our DFT code", "known_error": "These runs use's own PAW data, which differ from the ground state's."}, "notes": ["The gradients are for atoms at rest. Vzz is the tensor's principal value of largest size. A coupling is the size of eQVzz/h, for the isotope's tabulated quadrupole moment Q (Stone, IAEA, INDC(NDS)-0833, 2021). A site's number counts its element's sites in the structure's order.", "Spin–orbit coupling is left out, which can move the gradients at and beside Au. In our tests it moved some heavy elements' by next to nothing, and Bi's in Bi₂Se₃ by over half."], "caution": "Some of these results are doubtful; see the notes after them.", "structure": {"cell": {"a": 7.515, "b": 3.955, "c": 9.124, "beta": 91.48}, "sites": [["La", "2m", 0.2464, 0, 0.6114], ["La", "2m", 0.2846, 0, 0.144], ["Pd", "2n", 0.4436, 0.5, 0.36], ["Au", "1b", 0, 0.5, 0], ["Au", "2n", 0.0758, 0.5, 0.3552], ["Au", "2n", 0.3497, 0.5, 0.8821]], "relaxed_in": "r²SCAN", "starting_structure": "a calculated one from the Alexandria database"}, "values": {"sites": {"La1": {"Vzz_1e21_V_per_m2": 3.79, "asymmetry": 0.0, "isotope": "139La", "quadrupole_coupling_size_MHz": 18.9, "highest_NQR_line_MHz": 4.04}, "La2": {"Vzz_1e21_V_per_m2": -3.81, "asymmetry": 0.81, "isotope": "139La", "quadrupole_coupling_size_MHz": 19.0, "highest_NQR_line_MHz": 3.78}, "Pd": {"Vzz_1e21_V_per_m2": 14.1, "asymmetry": 0.81, "isotope": "105Pd", "quadrupole_coupling_size_MHz": 225, "highest_NQR_line_MHz": 61.4}, "Au1": {"Vzz_1e21_V_per_m2": -31.9, "asymmetry": 0.66, "Vzz_axis": "at 15° to its shortest bond (to Au)", "isotope": "197Au", "quadrupole_coupling_size_MHz": 422, "highest_NQR_line_MHz": 226}, "Au2": {"Vzz_1e21_V_per_m2": 18.7, "asymmetry": 0.83, "Vzz_axis": "along b", "isotope": "197Au", "quadrupole_coupling_size_MHz": 247, "highest_NQR_line_MHz": 137}, "Au3": {"Vzz_1e21_V_per_m2": -31.1, "asymmetry": 0.69, "Vzz_axis": "towards a neighbouring Au", "isotope": "197Au", "quadrupole_coupling_size_MHz": 412, "highest_NQR_line_MHz": 222}}}, "ground_state": {"method": "r²SCAN", "program": "our DFT code", "energy_above_hull_meV_per_atom": 32, "magnetic_order": "none"}, "notes_on_the_results": {"notes": ["By Löwdin's projections in our DFT code, Au1's d orbitals hold 9.67 electrons, and dxy + dx²−y² − (dxz + dyz)/2 − dz² is −0.01, with z along the axis of Vzz; Au2's d orbitals hold 9.62 electrons, and dxy + dx²−y² − (dxz + dyz)/2 − dz² is 0.00, with z along the axis of Vzz; Au3's d orbitals hold 9.64 electrons, and dxy + dx²−y² − (dxz + dyz)/2 − dz² is +0.02, with z along the axis of Vzz. These counts move charge from anions to cations, so they compare only between sites with like neighbours, and to about 0.03 electron. A positive imbalance makes Vzz more positive, but uneven p orbitals, which aren't counted, often outweigh it.", "The gradient at Pd is what is left of large parts that cancel. In our repeats of gradients over 0.3 × 10²¹ V/m² that passed our other checks, our DFT code's and VASP's sizes differed by over a quarter at 3 of 36 sites of Pd.", "The gradient at Au1, Au2 and Au3 is less sure than the known error says. Those of linear gold(I) were 11 to 38% too small, and those of square-planar gold(III) up to 1.9 mm/s off, most of all where the measured one is near zero.", "At La1, La2 and Pd, a coarser mesh of k-points may change the gradient by up to a quarter, or by 0.04 × 10²¹ V/m² where it is small.", "Where the asymmetry is near 1, Vzz's sign and axis say little."]}, "run_times": {"this_property": ["Our DFT code, r²SCAN single point with electric field gradients (11 atoms, 660 k-points): 3.8 min on 4 vCPUs (Intel Xeon).", "Our DFT code, r²SCAN single point with electric field gradients on a coarser k-mesh as a check (11 atoms, 320 k-points): 42 s on 4 vCPUs (Intel Xeon).", "Our DFT code, r²SCAN single point (11 atoms, 320 k-points): 32 s on 16 vCPUs (Intel Xeon).", "Together these used 26 vCPU-minutes."]}}